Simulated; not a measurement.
{"material": "amorphous SiO₂/largely crystalline HfO₂ with an oxide layer of 50% Bi and 50% Sn, at 3.6×10¹⁴ cations/cm²", "family": "thinner and thicker dipole layers between amorphous silica and largely crystalline hafnia", "design": {"dopant": "Bi", "codopant": "Sn", "share": 50, "cations": 4}, "added_cations_1e14_per_cm2": {"Bi": 1.81, "Sn": 1.81}, "method": "Learned potentials made this structure. NEP89 quenched the two films, and PET-MAD relaxed them, and then, with every mass set to 25 u, melted the middle of the stack at 5000 K, held it at 3200 K for 4.5 ps, cooled it to 1400 K in 9 ps and then to 100 K, and relaxed it. r²SCAN at 500 eV (PAW, Γ point, dipole correction) then relaxed it for up to 12 steps, towards 0.12 eV/Å. Atoms tagged 0 stayed where the potentials put them, and those tagged 2 moved as one body. The undoped stacks' and crystalline oxides' values were calculated beforehand in the DFT code, with the same PAW files. A threshold shift is the vacuum step of a blank, which is the same stack with a layer of HfO₂, less this stack's. The blank's layer has as many cations as this one. What HSE06 adds to the blank is taken from a blank with eight. No cell was tested for whether bonds still join the silica to the hafnia.", "check_against_measurements": "At this dose the method failed its check. With La, Al and Y, mean shifts from the blank were 0.165 V off, where predicting no shift gives 0.166, though the three came out in the measured order. From the stack with no layer, which wasn't the check's zero, they were 0.05 V off. The measured values were interpolated or scaled from other doses, and the other elements and quantities are unchecked at this one. No measured shift was compared for Bi. No measured shift was compared for Sn.", "limits": "There is no silicon channel, gate metal or fixed charge, and the layer was put at the interface by hand. The potentials have no explicit long-range electrostatics. PET-MAD's energies favour large dipoles more than r²SCAN's do, so it probably exaggerates differences between layers. The slab's free faces can set its gap. The melt's height is fixed by an assumed volume for each oxide, which the added thickness mostly repeats.", "note": "This is one small glass. Its step scatters from glass to glass by 0.6 to 1.2 V, depending on the layer, so only the mean of many is a prediction. A state's shares are as the DFT code divides it among the atoms, and another division would give other shares.", "zero_of_the_shifts": "The blank only adds HfO₂ to HfO₂, which should shift nothing, yet its vacuum step lies 0.21 ± 0.05 V from that of the stack with no layer, for an unknown cause. So the zero of these shifts is unsure by about that much, and those from the blank were mostly more negative than the measured ones. This layer's mean shift is negative from the blank and positive from the stack with no layer, so the calculation doesn't show which way it moves a threshold.", "threshold_shift_of_all_cells_V": {"mean": -0.192, "standard_error": 0.061, "cells": 123, "mean_from_the_stack_with_no_layer": 0.01}, "r2SCAN": {"vacuum_step_hafnia_less_silica_eV": -1.773, "slab_gap_eV": 3.804, "highest_filled_state_shares": {"O": 0.94, "Si": 0.02, "Hf": 0.01, "Sn": 0.0, "Bi": 0.03}, "lowest_empty_state_shares": {"O": 0.54, "Si": 0.05, "Hf": 0.05, "Sn": 0.31, "Bi": 0.05}, "threshold_shift_V": 0.135, "largest_force_left_eV_per_angstrom": 0.081, "dopants": {"Bi": {"effective_coordination_number": 3.43, "oxygen_bond_angstrom": 2.165, "share_of_its_oxygens_on_Si": 0.5, "share_of_its_oxygens_on_Hf": 0.5}, "Sn": {"effective_coordination_number": 4.89, "oxygen_bond_angstrom": 2.032, "share_of_its_oxygens_on_Si": 0.5, "share_of_its_oxygens_on_Hf": 0.5}}, "Si_O_Si_bridges": 44, "oxygens_on_one_Si": 8, "O_O_bonds": 0}, "HSE06_on_that_structure": {"vacuum_step_hafnia_less_silica_eV": -1.911, "slab_gap_eV": 4.842}, "structure_from_the_learned_potentials": {"cell_angstrom": [10.5, 10.5, 28.0], "elements": "O O Si O Si O Si O O O O Si O Si O O Si O O O O O O Si O O O O Si O O O Si Si Si O O Si O O Si O Si O O Si Si O O Si O Si Si O Si Si O O O O O O O O O O O Si O O Si Si O O Hf Hf O O O Hf Hf O O O O Hf Hf O Hf O Hf Hf O O O O O O O Hf Hf O O O O O O O O O Hf Hf O O O Hf Hf O O Hf O Hf O O O O Hf O Hf Hf O Hf Hf O O O O O Hf O Hf O O O O O Sn Sn O O Bi O Bi O O", "tags": "00001100111011010101000000110000100001011011001110101111010001100100101011122122111212212221211121221111211112211212122221222111222112221212122111111111111", "positions_angstrom": [[2.664, 7.051, 7.507], [5.564, 3.476, 7.978], [6.219, 0.589, 7.008], [2.446, 10.055, 8.918], [3.81, 4.474, 12.706], [6.66, 9.694, 10.003], [6.163, 3.412, 6.478], [1.375, 8.033, 5.474], [7.321, 8.738, 12.476], [6.918, 7.098, 10.269], [9.208, 8.78, 10.819], [8.824, 4.387, 7.296], [4.418, 5.846, 12.135], [5.893, 3.016, 11.38], [7.292, 1.156, 8.12], [10.454, 7.108, 12.392], [5.41, 6.345, 5.984], [3.746, 7.054, 9.878], [6.736, 7.254, 5.675], [0.37, 0.021, 10.042], [0.376, 8.959, 7.726], [8.032, 5.595, 7.976], [9.531, 3.603, 8.536], [0.558, 3.048, 8.558], [3.46, 4.846, 8.556], [6.916, 9.828, 6.274], [3.479, 4.592, 14.282], [6.147, 1.618, 10.612], [0.179, 8.973, 6.127], [4.008, 6.889, 5.29], [3.392, 2.081, 8.578], [5.607, 4.732, 5.66], [1.139, 3.25, 11.554], [7.649, 8.38, 6.466], [3.836, 6.4, 8.434], [9.908, 4.815, 6.155], [5.872, 1.86, 6.011], [9.752, 10.266, 11.161], [5.21, 6.528, 7.583], [1.024, 7.994, 10.041], [8.771, 3.488, 12.788], [7.77, 8.082, 8.076], [3.857, 7.245, 11.491], [9.389, 6.454, 9.869], [9.162, 8.438, 5.828], [3.307, 0.58, 7.956], [7.986, 6.809, 9.064], [10.468, 10.089, 12.689], [10.169, 3.926, 11.906], [0.934, 4.253, 6.05], [2.323, 4.271, 12.0], [4.21, 3.451, 8.842], [7.205, 0.698, 9.791], [4.892, 3.22, 12.668], [1.042, 9.354, 9.139], [6.518, 8.484, 11.106], [0.987, 2.714, 5.428], [4.867, 3.725, 10.319], [1.383, 4.032, 7.579], [1.86, 5.415, 5.416], [4.829, 0.07, 7.704], [1.23, 3.042, 9.983], [8.582, 0.817, 10.72], [2.594, 0.757, 6.501], [7.766, 3.491, 6.496], [7.399, 3.483, 11.885], [0.278, 0.039, 5.621], [2.464, 6.873, 5.887], [4.98, 8.389, 11.605], [0.528, 1.597, 7.81], [10.182, 7.486, 10.808], [1.073, 1.298, 6.28], [6.885, 7.625, 15.392], [0.551, 7.314, 15.08], [5.854, 7.129, 16.938], [2.246, 8.735, 22.289], [0.775, 8.738, 20.896], [1.564, 1.802, 18.167], [8.746, 8.746, 20.688], [2.248, 1.734, 22.288], [8.484, 8.869, 18.613], [7.389, 10.495, 18.302], [4.96, 5.392, 16.899], [1.1, 10.487, 22.71], [1.362, 8.833, 18.222], [2.247, 5.232, 22.286], [10.163, 3.485, 21.173], [9.867, 0.02, 19.079], [7.5, 5.237, 22.273], [3.545, 6.984, 22.659], [4.91, 6.986, 21.183], [3.597, 1.633, 18.46], [3.544, 10.485, 22.664], [7.562, 3.552, 18.342], [0.406, 10.489, 15.363], [5.643, 10.314, 14.616], [8.746, 1.736, 20.691], [2.742, 1.425, 14.583], [0.778, 5.234, 20.89], [4.908, 10.486, 21.186], [3.732, 5.238, 18.429], [9.678, 1.772, 17.098], [4.469, 10.436, 19.108], [2.447, 4.032, 17.252], [3.492, 8.74, 20.703], [8.755, 4.75, 13.836], [9.922, 6.975, 19.042], [4.464, 3.415, 19.076], [4.364, 1.935, 16.597], [6.022, 8.737, 20.89], [4.911, 3.485, 21.183], [0.483, 3.351, 17.322], [10.011, 3.602, 19.093], [6.024, 1.734, 20.896], [10.057, 5.263, 17.047], [10.165, 6.986, 21.172], [3.382, 8.723, 18.469], [8.797, 6.989, 22.641], [6.354, 10.484, 22.708], [7.499, 8.737, 22.275], [8.75, 5.238, 20.688], [3.89, 10.402, 15.44], [1.1, 3.486, 22.71], [8.795, 10.489, 22.652], [3.496, 1.733, 20.702], [2.335, 6.644, 17.92], [0.641, 0.047, 17.359], [4.544, 8.634, 16.807], [7.502, 1.735, 22.279], [10.162, 10.489, 21.176], [3.544, 3.481, 22.659], [3.137, 3.134, 15.528], [8.368, 1.712, 18.607], [6.024, 5.237, 20.889], [6.355, 3.489, 22.704], [1.102, 6.983, 22.704], [4.7, 7.061, 19.005], [8.795, 3.487, 22.644], [0.502, 7.206, 17.274], [3.496, 5.232, 20.703], [8.619, 5.211, 18.597], [0.778, 1.737, 20.894], [6.356, 6.988, 22.703], [0.957, 3.123, 15.278], [1.308, 1.866, 12.302], [7.476, 6.993, 18.206], [0.561, 1.422, 14.06], [1.223, 8.524, 13.499], [9.18, 2.097, 13.517], [2.504, 7.622, 12.256], [0.238, 5.426, 13.926], [2.739, 9.193, 14.477], [7.472, 9.396, 14.437], [9.662, 8.817, 17.052], [2.787, 10.435, 17.219]]}, "structure_after_r2SCAN": {"cell_angstrom": [10.5, 10.5, 28.0], "elements": "O O Si O Si O Si O O O O Si O Si O O Si O O O O O O Si O O O O Si O O O Si Si Si O O Si O O Si O Si O O Si Si O O Si O Si Si O Si Si O O O O O O O O O O O Si O O Si Si O O Hf Hf O O O Hf Hf O O O O Hf Hf O Hf O Hf Hf O O O O O O O Hf Hf O O O O O O O O O Hf Hf O O O Hf Hf O O Hf O Hf O O O O Hf O Hf Hf O Hf Hf O O O O O Hf O Hf O O O O O Sn Sn O O Bi O Bi O O", "tags": "00001100111011010101000000110000100001011011001110101111010001100100101011122122111212212221211121221111211112211212122221222111222112221212122111111111111", "positions_angstrom": [[2.664, 7.051, 7.507], [5.564, 3.476, 7.978], [6.219, 0.589, 7.008], [2.446, 10.055, 8.918], [3.736, 4.471, 12.703], [6.57, 9.711, 9.965], [6.163, 3.412, 6.478], [1.375, 8.033, 5.474], [7.257, 8.853, 12.436], [6.88, 7.114, 10.261], [9.132, 8.8, 10.71], [8.824, 4.387, 7.296], [4.344, 5.842, 12.134], [5.82, 3.034, 11.364], [7.292, 1.156, 8.12], [10.362, 7.138, 12.311], [5.41, 6.345, 5.984], [3.711, 7.062, 9.877], [6.736, 7.254, 5.675], [0.324, 0.043, 10.014], [0.376, 8.959, 7.726], [8.032, 5.595, 7.976], [9.531, 3.603, 8.536], [0.558, 3.048, 8.558], [3.46, 4.846, 8.556], [6.916, 9.828, 6.274], [3.343, 4.615, 14.263], [6.083, 1.624, 10.617], [0.179, 8.973, 6.127], [4.008, 6.889, 5.29], [3.392, 2.081, 8.578], [5.607, 4.732, 5.66], [1.049, 3.276, 11.531], [7.649, 8.38, 6.466], [3.836, 6.4, 8.434], [9.908, 4.815, 6.155], [5.872, 1.86, 6.011], [9.666, 10.283, 11.091], [5.21, 6.528, 7.583], [0.996, 8.03, 10.042], [8.644, 3.58, 12.687], [7.77, 8.082, 8.076], [3.794, 7.246, 11.495], [9.356, 6.448, 9.84], [9.162, 8.438, 5.828], [3.307, 0.58, 7.956], [7.948, 6.806, 9.056], [10.32, 10.104, 12.625], [10.093, 4.0, 11.871], [0.934, 4.253, 6.05], [2.256, 4.246, 12.004], [4.21, 3.451, 8.842], [7.138, 0.711, 9.775], [4.835, 3.233, 12.668], [1.028, 9.385, 9.13], [6.452, 8.509, 11.077], [0.987, 2.714, 5.428], [4.812, 3.746, 10.318], [1.383, 4.032, 7.579], [1.86, 5.415, 5.416], [4.829, 0.07, 7.704], [1.228, 3.069, 9.974], [8.516, 0.846, 10.672], [2.594, 0.757, 6.501], [7.766, 3.491, 6.496], [7.305, 3.602, 11.762], [0.278, 0.039, 5.621], [2.464, 6.873, 5.887], [4.927, 8.381, 11.616], [0.528, 1.597, 7.81], [10.123, 7.52, 10.732], [1.073, 1.298, 6.28], [6.291, 7.779, 15.277], [0.252, 7.424, 14.995], [5.249, 7.27, 16.807], [1.552, 8.906, 22.166], [0.081, 8.909, 20.773], [0.958, 1.982, 18.054], [8.052, 8.917, 20.566], [1.554, 1.904, 22.166], [7.878, 9.036, 18.468], [6.805, 10.666, 18.1], [4.339, 5.536, 16.797], [0.406, 10.657, 22.587], [0.742, 8.998, 18.13], [1.553, 5.402, 22.164], [9.469, 3.655, 21.051], [9.233, 0.188, 18.954], [6.806, 5.407, 22.15], [2.851, 7.155, 22.536], [4.216, 7.156, 21.06], [2.971, 1.783, 18.401], [2.849, 10.655, 22.541], [6.959, 3.722, 18.174], [-0.06, 10.633, 15.306], [5.255, 10.496, 14.581], [8.052, 1.906, 20.568], [2.351, 1.606, 14.568], [0.084, 5.405, 20.768], [4.213, 10.656, 21.063], [3.119, 5.416, 18.334], [9.102, 1.94, 16.954], [3.863, 10.595, 19.011], [1.848, 4.221, 17.18], [2.798, 8.91, 20.58], [8.614, 4.84, 13.735], [9.292, 7.148, 18.919], [3.825, 3.587, 18.976], [3.872, 2.062, 16.595], [5.328, 8.907, 20.767], [4.217, 3.655, 21.06], [-0.112, 3.52, 17.176], [9.384, 3.752, 18.958], [5.33, 1.904, 20.774], [9.484, 5.43, 16.936], [9.471, 7.156, 21.049], [2.762, 8.882, 18.361], [8.103, 7.159, 22.518], [5.66, 10.654, 22.585], [6.805, 8.908, 22.152], [8.056, 5.408, 20.565], [3.512, 10.577, 15.439], [0.406, 3.656, 22.587], [8.101, 10.659, 22.529], [2.802, 1.903, 20.58], [1.755, 6.845, 17.786], [0.07, 0.222, 17.262], [4.001, 8.825, 16.732], [6.807, 1.905, 22.156], [9.468, 10.659, 21.053], [2.85, 3.652, 22.536], [2.707, 3.306, 15.536], [7.774, 1.887, 18.445], [5.33, 5.407, 20.766], [5.661, 3.66, 22.581], [0.408, 7.154, 22.582], [4.081, 7.231, 18.895], [8.1, 3.658, 22.522], [-0.083, 7.374, 17.152], [2.802, 5.402, 20.58], [8.008, 5.374, 18.455], [0.084, 1.907, 20.771], [5.662, 7.158, 22.58], [0.537, 3.276, 15.167], [1.09, 1.863, 12.234], [6.857, 7.159, 18.073], [0.282, 1.484, 13.973], [1.032, 8.538, 13.383], [8.949, 2.163, 13.393], [2.452, 7.626, 12.293], [0.088, 5.485, 13.866], [2.381, 9.426, 14.387], [7.077, 9.522, 14.416], [9.06, 8.958, 16.902], [2.211, 10.603, 17.152]]}, "run_times": ["melt and quench of 2 cells with the learned potential PET-MAD, 64 runs (155 atoms): 1,879 to 5,284 s each on 4 vCPUs (AMD EPYC, Intel Xeon).", "r²SCAN relaxation, 128 runs (155 atoms): 81 to 1,087 s each on 16 vCPUs (AMD EPYC, Intel Xeon).", "HSE06 single point, 4 runs (155 atoms): 502 to 830 s each on 16 vCPUs (AMD EPYC, Intel Xeon)."]}